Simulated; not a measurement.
{"formula": "ZrMo2", "space_group": "Fd-3m", "property": "relaxed structure and ground state", "method": {"name": "vdW-DF2", "program": "VASP 6.6.1", "in_general": "The crystal is relaxed with density functional theory in VASP, a plane-wave PAW code, using vdW-DF2, a nonlocal van der Waals functional, with spin. DFT starts from a learned potential's guess (PET-MAD or PET-OMat) where that lies near the starting structure, and from the starting structure too where the guess goes far. A few collinear magnetic orders are tried wherever a moment survives, and the relaxation keeps the starting symmetry unless such an order lowers it. All this is at 0 K, for perfectly ordered crystals, without zero-point energy, spin–orbit coupling or a Hubbard U. VASP gives the energies, forces and stresses, and our own optimiser moves the atoms and the cell, with the stress corrected for the finite cutoff."}, "values": {"volume_Å3_per_atom": 19.42, "density_g_per_cm3": 8.07, "formation_energy_eV_per_atom": -0.138, "band_gap_eV": 0.0, "magnetic_order": "none"}, "structure": {"origin_choice": 2, "cell": {"a": 7.754}, "sites": [["Zr", "8a", 0.125, 0.125, 0.125], ["Mo", "16d", 0.5, 0.5, 0.5]], "relaxed_in": "vdW-DF2", "starting_structure": "a measured one from the Crystallography Open Database", "before_relaxation": {"space_group": "Fd-3m", "origin_choice": 2, "cell": {"a": 7.587}, "sites": [["Zr", "8a", 0.125, 0.125, 0.125], ["Mo", "16d", 0.5, 0.5, 0.5]]}}, "measured": ["Measured at an unlisted temperature: a = 7.587 Å (Rapp, Journal of the Less-Common Metals 21, 27, 1970; COD 1522745). The relaxed volume is 6.8% larger."], "notes_on_the_results": {"notes": ["Relaxed ZrMo₂: space group Fd-3m, 6 atoms in the primitive cell, 19.42 Å³ per atom, 8.07 g/cm³", "Neighbours: Zr has 12 Mo at 3.21 Å and 4 Zr at 3.36 Å. Mo has 6 Mo at 2.74 Å and 6 Zr at 3.21 Å [icosahedron].", "Formation energy: −0.138 eV per atom, from hcp Zr (space group P6_3/mmc) and bcc Mo (space group Im-3m).", "Magnetism: no moments. No lower state came from starting with parallel spins.", "Band gap (vdW-DF2): none, so it is a metal. The density of states at the Fermi level, averaged over about 0.1 eV, is 0.58 per eV per atom."]}, "run_times": {"this_calculation": ["VASP, vdW-DF2 single point, 4 runs (6 atoms): from 28 s (6×6×6 k-mesh, light settings) to 79 s (432 k-points) on 16 vCPUs, summing to 3.0 min.", "The learned potential PET-OMat, finite-difference Hessian to precondition DFT's relaxation (6 atoms): 7 s on 4 vCPUs (AMD EPYC).", "VASP, vdW-DF2 relaxation (6 atoms, 6×6×6 k-mesh, 3 steps): 86 s on 16 vCPUs (AMD EPYC).", "VASP, vdW-DF2 single point with band energies (6 atoms, 7×7×7 k-mesh, bands at 45 k-points): 2.1 min on 16 vCPUs (Intel Xeon).", "Together these used 1.8 vCPU-hours."]}}